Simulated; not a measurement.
{"material": "amorphous SiO₂/largely crystalline HfO₂ with an oxide layer of 75% Pr and 25% Ba", "family": "dipole layers between amorphous silica and largely crystalline hafnia", "design": {"dopant": "Ba", "codopant": "Pr", "share": 75}, "added_cations_1e14_per_cm2": {"Ba": 1.81, "Pr": 5.44}, "method": "Learned potentials made this structure. NEP89 quenched the two films, and PET-MAD relaxed them, and then, with every mass set to 25 u, melted the middle of the stack at 5000 K, held it at 3200 K for 4.5 ps, cooled it to 1400 K in 9 ps and then to 100 K, and relaxed it. r²SCAN in our DFT code at 500 eV (PAW, Γ point, dipole correction) then relaxed it for up to 12 steps, towards 0.12 eV/Å. Atoms tagged 0 stayed where the potentials put them, and those tagged 2 moved as one body. The undoped stacks' and crystalline oxides' values were calculated beforehand in our DFT code, with the same PAW files. A threshold shift is the vacuum step of a blank, which is the same stack with a layer of HfO₂, less this stack's. The learned potential is poor for open 4f shells, so it melted La in place of Pr, and only the DFT relaxation tells the two apart. There Pr is trivalent, with its 4f electrons held in the core, so their levels are left out of the gap.", "check_against_measurements": "This method missed its check: for six elements, differences between mean shifts were 0.32 V off, where 0.25 was allowed and predicting no change gives 0.44. That supports a large change's direction, and not its size. The other quantities are unchecked. No measured shift was compared for Ba. No measured shift was compared for Pr.", "limits": "There is no silicon channel, gate metal or fixed charge, and the layer was put at the interface by hand. The potentials have no explicit long-range electrostatics. PET-MAD's energies favour large dipoles more than r²SCAN's do, so it probably exaggerates differences between layers. The slab's free faces can set its gap. The melt's height is fixed by an assumed volume for each oxide, which the added thickness mostly repeats.", "note": "This is one small glass. Its step scatters from glass to glass by 0.6 to 1.2 V, depending on the layer, so only the mean of many is a prediction. A state's shares are as our DFT code divides it among the atoms, and another division would give other shares.", "caution": "Some of these results are doubtful; see the notes after them.", "zero_of_the_shifts": "The blank only adds HfO₂ to HfO₂, which should shift nothing, yet its vacuum step lies 0.26 ± 0.05 V from that of the stack with no layer, for an unknown cause. So the zero of these shifts is unsure by about that much, and those from the blank were mostly more negative than the measured ones.", "threshold_shift_of_all_cells_V": {"mean": -0.905, "standard_error": 0.081, "cells": 128, "mean_from_the_stack_with_no_layer": -0.641}, "r2SCAN": {"vacuum_step_hafnia_less_silica_eV": -1.79, "slab_gap_eV": 4.023, "highest_filled_state_shares": {"Si": 0.02, "O": 0.96, "Hf": 0.01, "Pr": 0.01, "Ba": 0.0}, "lowest_empty_state_shares": {"Si": 0.0, "O": 0.41, "Hf": 0.55, "Pr": 0.03, "Ba": 0.0}, "threshold_shift_V": 0.31, "largest_force_left_eV_per_angstrom": 0.1, "dopants": {"Ba": {"effective_coordination_number": 7.86, "oxygen_bond_angstrom": 2.807, "share_of_its_oxygens_on_Si": 0.39, "share_of_its_oxygens_on_Hf": 0.72}, "Pr": {"effective_coordination_number": 5.08, "oxygen_bond_angstrom": 2.399, "share_of_its_oxygens_on_Si": 0.39, "share_of_its_oxygens_on_Hf": 0.71}}, "Si_O_Si_bridges": 40, "oxygens_on_one_Si": 16, "O_O_bonds": 0}, "structure_from_the_learned_potentials": {"cell_angstrom": [10.5, 10.5, 30.0], "elements": "Si O Si O O O O O O Si O O Si O O O Si O O O Si O O O Si O O O O O Si O Si Si Si Si Si Si O O O O O Si Si O O O Si O O Si O Si Si O O Si O Si O O O O Si O O O O O Si O O Hf O O O O O O O O Hf Hf O Hf O O Hf O O O O O O O O O Hf Hf Hf Hf Hf Hf Hf O Hf O O O O O Hf Hf Hf Hf O O O Hf O O O Hf O O O Hf O O O O O Hf Hf O O O O Hf O Hf O O O Pr O Pr O Pr Ba O Pr Pr O Pr O Ba O O O O O", "tags": "0010100110000100011111110000010100001110001101101101011001100100011011102112212211121121212121122212121112211112112122112222112222121221121212211111111111111111111", "positions_angstrom": [[4.132, 8.754, 6.178], [2.688, 8.373, 5.477], [8.018, 7.267, 17.055], [7.721, 10.191, 6.54], [1.337, 1.262, 17.334], [3.812, 10.216, 6.786], [1.936, 1.716, 6.297], [3.887, 3.07, 10.372], [4.32, 0.527, 10.803], [5.612, 3.394, 6.89], [0.353, 2.418, 8.387], [10.269, 0.332, 6.893], [8.254, 7.881, 8.714], [9.127, 3.037, 10.527], [8.756, 3.938, 8.149], [3.432, 5.638, 8.597], [9.342, 2.672, 8.98], [1.877, 1.464, 10.95], [3.632, 6.475, 12.26], [6.515, 3.103, 10.894], [4.756, 0.173, 12.339], [5.234, 5.305, 10.381], [8.083, 2.896, 12.942], [1.599, 6.466, 10.486], [0.407, 1.832, 6.848], [3.043, 1.366, 8.566], [9.001, 9.326, 8.697], [4.945, 4.82, 6.467], [0.233, 7.231, 5.798], [3.839, 9.468, 12.921], [9.237, 6.753, 6.237], [3.839, 7.616, 9.987], [8.638, 3.799, 6.522], [2.546, 6.866, 9.222], [3.883, 5.871, 7.042], [1.753, 7.31, 6.324], [1.991, 6.558, 12.102], [0.663, 4.066, 13.674], [4.608, 1.558, 13.231], [9.83, 2.774, 6.021], [2.514, 5.866, 6.146], [5.71, 3.415, 8.495], [0.416, 2.819, 12.681], [0.954, 1.315, 12.267], [7.04, 8.724, 6.321], [1.537, 5.228, 12.922], [6.701, 8.2, 17.226], [8.46, 1.379, 8.502], [5.31, 3.735, 10.026], [8.348, 7.524, 12.9], [4.424, 7.41, 7.067], [7.674, 6.816, 11.638], [5.634, 8.903, 5.516], [4.691, 6.679, 11.03], [7.931, 3.593, 11.512], [9.16, 6.843, 7.86], [8.917, 5.226, 5.809], [3.272, 1.581, 10.16], [8.111, 7.358, 10.194], [3.354, 1.25, 6.998], [6.888, 8.104, 7.842], [1.363, 7.874, 12.798], [7.098, 3.296, 6.225], [4.581, 2.198, 6.486], [8.854, 0.055, 7.652], [10.195, 0.369, 12.048], [6.564, 1.676, 15.093], [1.863, 7.658, 7.944], [1.771, 0.779, 13.606], [6.28, 10.168, 12.443], [5.148, 2.374, 14.516], [8.114, 7.74, 5.574], [9.078, 1.608, 24.469], [2.316, 9.147, 14.245], [0.054, 3.247, 19.403], [6.269, 1.605, 24.519], [9.079, 5.11, 24.466], [4.502, 7.055, 16.71], [1.339, 3.356, 22.707], [3.834, 8.606, 24.47], [10.428, 6.446, 19.706], [7.397, 2.692, 17.372], [5.612, 6.252, 18.157], [10.373, 10.355, 24.096], [9.868, 4.878, 14.219], [3.94, 3.585, 20.362], [3.829, 1.613, 24.465], [2.692, 3.475, 18.786], [7.706, 1.607, 22.996], [2.839, 1.706, 20.754], [3.87, 6.856, 22.51], [1.89, 7.351, 15.292], [9.085, 8.608, 24.47], [6.057, 7.231, 11.726], [3.455, 10.11, 18.441], [3.826, 5.11, 24.471], [6.268, 5.106, 24.52], [3.864, 3.363, 22.51], [4.746, 9.142, 17.276], [5.123, 6.857, 24.096], [8.677, 6.761, 20.359], [2.458, 5.108, 22.994], [1.404, 1.782, 19.215], [1.197, 5.048, 18.968], [5.388, 2.433, 17.416], [6.589, 3.357, 22.706], [10.376, 6.857, 24.091], [5.29, 2.374, 19.46], [9.475, 7.866, 16.989], [7.846, 1.43, 20.835], [0.386, 0.218, 19.957], [9.115, 3.356, 22.512], [0.846, 1.404, 15.444], [7.837, 0.582, 16.534], [7.706, 5.107, 22.996], [3.551, 6.922, 20.359], [9.118, 10.355, 22.512], [1.019, 5.107, 24.517], [4.979, 5.344, 19.929], [8.977, 10.411, 20.265], [1.019, 1.606, 24.523], [6.275, 8.608, 24.521], [6.592, 10.356, 22.704], [5.118, 3.357, 24.094], [2.518, 5.104, 20.882], [8.054, 8.646, 20.731], [6.594, 6.858, 22.709], [5.126, 10.355, 24.094], [1.342, 10.357, 22.708], [3.869, 10.354, 22.513], [7.976, 9.708, 15.145], [9.119, 6.858, 22.51], [5.914, 0.348, 17.398], [2.461, 8.608, 22.996], [2.455, 1.607, 22.997], [2.788, 8.656, 20.893], [8.654, 0.191, 18.34], [1.345, 6.859, 22.702], [7.804, 5.11, 20.878], [10.369, 3.356, 24.096], [2.604, 6.52, 18.656], [7.71, 8.607, 22.997], [1.025, 8.605, 24.519], [5.242, 4.47, 17.351], [0.757, 9.836, 15.371], [10.007, 7.281, 14.639], [4.977, 7.958, 19.275], [8.251, 0.512, 13.154], [4.148, 2.3, 15.83], [4.546, 10.384, 20.326], [1.171, 8.805, 17.85], [3.802, 9.432, 15.605], [8.178, 3.25, 19.562], [7.81, 3.938, 15.067], [0.891, 5.147, 17.099], [2.863, 5.364, 16.003], [5.574, 3.92, 14.316], [5.981, 8.087, 14.241], [7.791, 6.313, 15.756], [9.374, 1.668, 15.486], [1.466, 3.393, 14.93], [7.744, 6.32, 18.458], [7.926, 5.212, 11.67]]}, "structure_after_r2SCAN": {"cell_angstrom": [10.5, 10.5, 30.0], "elements": "Si O Si O O O O O O Si O O Si O O O Si O O O Si O O O Si O O O O O Si O Si Si Si Si Si Si O O O O O Si Si O O O Si O O Si O Si Si O O Si O Si O O O O Si O O O O O Si O O Hf O O O O O O O O Hf Hf O Hf O O Hf O O O O O O O O O Hf Hf Hf Hf Hf Hf Hf O Hf O O O O O Hf Hf Hf Hf O O O Hf O O O Hf O O O Hf O O O O O Hf Hf O O O O Hf O Hf O O O Pr O Pr O Pr Ba O Pr Pr O Pr O Ba O O O O O", "tags": "0010100110000100011111110000010100001110001101101101011001100100011011102112212211121121212121122212121112211112112122112222112222121221121212211111111111111111111", "positions_angstrom": [[4.132, 8.754, 6.178], [2.688, 8.373, 5.477], [7.952, 7.143, 16.956], [7.721, 10.191, 6.54], [1.171, 1.3, 17.302], [3.812, 10.216, 6.786], [1.936, 1.716, 6.297], [3.88, 3.042, 10.387], [4.319, 0.483, 10.75], [5.612, 3.394, 6.89], [0.353, 2.418, 8.387], [10.269, 0.332, 6.893], [8.254, 7.881, 8.714], [9.133, 3.033, 10.527], [8.756, 3.938, 8.149], [3.432, 5.638, 8.597], [9.342, 2.672, 8.98], [1.868, 1.409, 10.932], [3.62, 6.468, 12.255], [6.509, 3.077, 10.876], [4.738, 0.116, 12.285], [5.212, 5.279, 10.381], [8.067, 2.823, 12.909], [1.598, 6.442, 10.475], [0.407, 1.832, 6.848], [3.043, 1.366, 8.566], [9.001, 9.326, 8.697], [4.945, 4.82, 6.467], [0.233, 7.231, 5.798], [3.788, 9.427, 12.846], [9.237, 6.753, 6.237], [3.84, 7.61, 9.986], [8.638, 3.799, 6.522], [2.546, 6.866, 9.222], [3.883, 5.871, 7.042], [1.753, 7.31, 6.324], [1.979, 6.521, 12.086], [0.665, 4.022, 13.642], [4.591, 1.508, 13.167], [9.83, 2.774, 6.021], [2.514, 5.866, 6.146], [5.71, 3.415, 8.495], [0.415, 2.758, 12.676], [0.941, 1.256, 12.242], [7.04, 8.724, 6.321], [1.536, 5.174, 12.883], [6.621, 8.06, 17.122], [8.46, 1.379, 8.502], [5.296, 3.714, 10.023], [8.346, 7.49, 12.89], [4.424, 7.41, 7.067], [7.676, 6.785, 11.625], [5.634, 8.903, 5.516], [4.682, 6.657, 11.021], [7.919, 3.562, 11.498], [9.16, 6.843, 7.86], [8.917, 5.226, 5.809], [3.268, 1.557, 10.154], [8.129, 7.344, 10.193], [3.354, 1.25, 6.998], [6.888, 8.104, 7.842], [1.315, 7.82, 12.778], [7.098, 3.296, 6.225], [4.581, 2.198, 6.486], [8.854, 0.055, 7.652], [10.185, 0.304, 12.044], [6.501, 1.624, 15.077], [1.863, 7.658, 7.944], [1.769, 0.738, 13.579], [6.255, 10.099, 12.395], [5.11, 2.34, 14.446], [8.114, 7.74, 5.574], [8.894, 1.644, 24.36], [2.277, 9.11, 14.19], [-0.17, 3.361, 19.342], [6.085, 1.641, 24.41], [8.895, 5.146, 24.358], [4.402, 7.002, 16.686], [1.155, 3.393, 22.598], [3.65, 8.642, 24.361], [10.301, 6.609, 19.685], [7.354, 2.674, 17.332], [5.53, 6.218, 18.098], [10.189, 10.391, 23.987], [9.848, 4.812, 14.158], [3.743, 3.617, 20.236], [3.645, 1.649, 24.356], [2.463, 3.565, 18.7], [7.522, 1.643, 22.887], [2.638, 1.745, 20.648], [3.686, 6.892, 22.401], [1.849, 7.31, 15.249], [8.901, 8.644, 24.361], [6.06, 7.195, 11.7], [3.325, 10.051, 18.286], [3.642, 5.146, 24.362], [6.084, 5.142, 24.411], [3.68, 3.4, 22.401], [4.665, 9.099, 17.2], [4.939, 6.893, 23.987], [8.516, 6.817, 20.27], [2.274, 5.144, 22.885], [1.178, 1.889, 19.151], [0.972, 5.142, 18.914], [5.338, 2.386, 17.318], [6.405, 3.393, 22.598], [10.192, 6.893, 23.982], [5.043, 2.306, 19.347], [9.387, 7.793, 16.879], [7.646, 1.447, 20.707], [0.197, 0.346, 19.938], [8.931, 3.392, 22.404], [0.786, 1.378, 15.38], [7.782, 0.516, 16.464], [7.522, 5.143, 22.887], [3.405, 6.966, 20.247], [8.934, 10.391, 22.403], [0.835, 5.144, 24.408], [4.813, 5.343, 19.864], [8.804, 10.44, 20.183], [0.835, 1.642, 24.414], [6.091, 8.644, 24.412], [6.408, 10.392, 22.595], [4.934, 3.393, 23.985], [2.34, 5.15, 20.787], [7.868, 8.678, 20.65], [6.41, 6.894, 22.6], [4.942, 10.391, 23.985], [1.158, 10.393, 22.599], [3.685, 10.39, 22.404], [7.902, 9.663, 15.083], [8.935, 6.894, 22.401], [5.868, 0.281, 17.377], [2.277, 8.644, 22.887], [2.271, 1.644, 22.888], [2.607, 8.684, 20.778], [8.592, 0.03, 18.232], [1.161, 6.895, 22.593], [7.629, 5.17, 20.794], [10.185, 3.392, 23.987], [2.45, 6.542, 18.544], [7.526, 8.643, 22.888], [0.842, 8.642, 24.41], [5.148, 4.419, 17.343], [0.737, 9.825, 15.35], [9.978, 7.16, 14.61], [4.89, 7.958, 19.228], [8.213, 0.47, 13.122], [4.092, 2.253, 15.748], [4.361, 10.455, 20.196], [0.978, 8.89, 17.845], [3.804, 9.372, 15.495], [8.019, 3.323, 19.516], [7.815, 3.827, 15.014], [0.635, 5.218, 17.059], [2.718, 5.367, 16.095], [5.575, 3.87, 14.262], [5.93, 8.027, 14.186], [7.759, 6.177, 15.667], [9.305, 1.62, 15.386], [1.45, 3.386, 14.927], [7.68, 6.215, 18.368], [7.918, 5.179, 11.668]]}, "notes_on_the_results": {"known_limit": "Where our DFT code holds a lanthanide's 4f shell in the core, it uses pslibrary's PAW files with an added f projector. That projector was set by agreement with VASP, so a repeat in VASP isn't wholly independent. "}, "run_times": ["melt and quench of 2 cells with the learned potential PET-MAD, 64 runs (163 atoms): 4,009 to 5,451 s each on 4 vCPUs (AMD EPYC).", "r²SCAN relaxation in our DFT code, 128 runs (163 atoms): 138 to 1,197 s each on 16 vCPUs (AMD EPYC, Intel Xeon).", "HSE06 single point in our DFT code, 4 runs (163 atoms): 580 to 788 s each on 16 vCPUs (AMD EPYC)."]}